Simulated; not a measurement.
{"formula": "LaV2Al20", "space_group": "Fd-3m", "property": "the elastic constants, and the bulk, shear and Young's moduli, in a hybrid", "method": {"name": "small strains in a hybrid, starting from the crystal as relaxed in HSEsol", "program": "dft", "run_in": "HSEsol", "as_run": ["The DFT code strained the relaxed crystal in HSEsol. Its stresses are corrected for a coarse k-mesh by runs of r²SCAN. r²SCAN has next to no gap there, so a second coarse mesh checks that correction."], "in_general": "The crystal is strained slightly along each independent direction, in the hybrid that relaxed it and its own magnetic order. Each cell's atoms are relaxed on a coarse k-mesh, and r²SCAN's change of stress on a fine one corrects for that, except in a magnetic or correlated insulator, or where a strain nearly closes r²SCAN's gap. The moduli are Hill's means at 0 K. The DFT code relaxes the crystal and each strained cell's atoms, and gives the stresses. Our own scripts combine them and fit the constants.", "caveats": ["Those differ slightly, which adds to the error of any difference between the runs, and can by itself fail a check."]}, "values": {"bulk_modulus_in_GPa": 100, "shear_modulus_in_GPa": 67, "Young's_modulus_in_GPa": 164}, "structure": {"origin_choice": 2, "cell": {"a": 14.437}, "sites": [["La", "8a", 0.125, 0.125, 0.125], ["V", "16d", 0.5, 0.5, 0.5], ["Al", "16c", 0, 0, 0], ["Al", "48f", 0.4875, 0.125, 0.125], ["Al", "96g", 0.0584, 0.0584, 0.3263]], "relaxed_in": "HSEsol", "starting_structure": "a measured one from the Crystallography Open Database"}, "notes_on_the_results": {"notes": ["The DFT code strained the relaxed crystal in HSEsol. Its stresses are corrected for a coarse k-mesh by runs of r²SCAN. r²SCAN has next to no gap there, so a second coarse mesh checks that correction.", "Elastic constants in GPa (atoms relaxed under strains of about 2%): C₁₁ = 184, C₁₂ = 58.1, C₄₄ = 69.9.", "A polycrystal, by Hill's mean: bulk modulus 100 GPa, shear modulus 67.0 GPa, Young's modulus 164 GPa, Poisson's ratio 0.23.", "With 16 k-points on the coarse mesh in place of 8, the bulk and shear moduli are 99.9 and 67.6 GPa, and single strains' stiffnesses move by up to 3%.", "Held at HSEsol's lattice and not its own, and with its atoms relaxed, r²SCAN gives a bulk modulus of 103 GPa and a shear modulus of 69.7 GPa."], "on_the_method": {"caveats": ["With 16 k-points on the coarse mesh in place of 8, the bulk and shear moduli are 99.9 and 67.6 GPa, and single strains' stiffnesses move by up to 3%."]}}, "run_times": {"this_calculation": ["r²SCAN relaxation in a fixed cell for the elastic constants, 3 runs (46 atoms, 6×6×6 k-mesh): from 36 s (3 steps) to 2.9 min (5 steps) on 16 vCPUs, summing to 4.9 min.", "HSEsol relaxation in a fixed cell for the elastic constants, 2 runs (46 atoms, 2×2×2 k-mesh): 9.3 min (5 steps) and 9.4 min (4 steps) on 16 vCPUs.", "r²SCAN single point for the elastic constants, 4 runs (46 atoms): from 20 s (2×2×2 k-mesh) to 21 s (16 k-points) on 4 vCPUs (AMD EPYC), summing to 83 s.", "r²SCAN single point for the elastic constants, 2 runs (46 atoms, 6×6×6 k-mesh): 25 s each on 16 vCPUs (AMD EPYC).", "HSEsol single point for the elastic constants, 2 runs (46 atoms, 16 k-points): 1.9 to 2.3 min each on 32 vCPUs (AMD EPYC).", "Together these used 8.8 vCPU-hours."]}}